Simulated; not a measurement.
{"formula": "Sc2V4Co3C3", "space_group": "C2/c", "property": "magnetic ground state among collinear orders", "method": {"name": "r²SCAN", "program": "dft", "known_error": "On metals of V to Ni other than oxides and halides in our tests, it told rightly whether a magnet has a net moment or is an antiferromagnet in 82 of 96, made strong magnets' net moments 14% too large on average, and gave moments to 13 of 22 that have no magnetic order. Its competing phases and elements may have used any of our builds. Put on one zero, their energies agreed within 0.13 meV per atom in nine of ten, but about one magnetic run in fifty ended in another state."}, "notes": ["The moments are spins alone, and a site's is that within a sphere whose radius is about 0.4 of its atom's shortest bond.", "A label such as V1 counts that element's sites, in the structure's order.", "r²SCAN puts the magnetic metals Cr, Fe and Co too low in energy beside many of their compounds, so one that has been made can seem unstable, most of all where that element is among its competing phases.", "Plain r²SCAN's moments in the antiferromagnetic metals that we tested were about right where the measured ones are large, but 1 to 2 μB too high where those are about 2 μB or less. Plain r²SCAN also gives moments, small or large, to many metals that have no magnetic order."], "caution": "Some of these results are doubtful; see the notes after them.", "values": {"magnetic_order": "antiferromagnetic", "kind_of_order_is_decided_in_this_method": true, "net_moment_μB_per_formula_unit": 0.0, "site_moments_μB": {"Sc": [0.08, -0.08], "V1": [0.07, -0.07], "V2": [0.06, -0.06], "Co1": [1.66, -1.66], "Co2": [1.65, -1.65]}, "list_of_orders": [{"order": "the ground state's order (spins opposed in none of the Co1–Co2 pairs at 2.56 Å, all at 6.32 Å and all of the Co1–Co1 pairs at 6.50 Å)", "energy_meV_per_magnetic_atom": -12.7}, {"order": "parallel spins", "energy_meV_per_magnetic_atom": 0}, {"order": "spins opposed in 1/4 of the Co1–Co2 pairs at 2.56 Å, 3/4 at 6.32 Å and all of the Co1–Co1 pairs at 6.50 Å", "energy_meV_per_magnetic_atom": 5.7}, {"order": "spins opposed in all of the Co1–Co2 pairs at 2.56 Å, none at 6.32 Å and all of the Co1–Co1 pairs at 6.50 Å", "energy_meV_per_magnetic_atom": 28}]}, "structure": {"cell": {"a": 8.879, "b": 5.139, "c": 12.896, "beta": 103.83}, "sites": [["Sc", "8f", 0.039, 0.0815, 0.8796], ["V", "8f", 0.1115, 0.4072, 0.0838], ["V", "8f", 0.2261, 0.4208, 0.4165], ["Co", "4e", 0, 0.4173, 0.25], ["Co", "8f", 0.2488, 0.1639, 0.2498], ["C", "4c", 0.25, 0.25, 0], ["C", "8f", 0.0865, 0.2594, 0.4999]], "relaxed_in": "r²SCAN", "starting_structure": "a calculated one from the Open Quantum Materials Database"}, "ground_state": {"method": "r²SCAN", "program": "dft", "energy_above_hull_meV_per_atom": 36}, "notes_on_the_results": {"notes": ["By their coarse meshes of k-points, the list's energies can be several meV off.", "Spins are parallel out to 5.13 Å, and opposed in all of the Co1–Co2 pairs at 6.32 Å and in all of the Co1–Co1 pairs at 6.50 Å. The spins form alternating (001) layers, 6.3 Å apart.", "This is the lowest state found from 21 collinear starts. The list's distances and energies, per Co, are from rougher runs with fewer k-points, on the structure relaxed from parallel spins. With the full k-points, and relaxed only where that promised a gain, this state lies 12.9 meV per Co below parallel spins. Relaxing this order promised next to no gain, so its structure is the one to which the parallel start relaxed. The list leaves out further states, from +6.8 up."]}}